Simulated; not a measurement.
{"formula": "BaAcPd2P2", "space_group": "P-3m1", "property": "relaxed structure and formation energy", "method": {"name": "r²SCAN", "program": "dft", "known_error": "On compounds other than oxides and halides in our tests, it missed measured formation enthalpies by 0.06 eV per atom and volumes by 1.6% on average."}, "notes": ["A learned potential took the relaxation's first steps, and DFT finished it. No distortion of lower symmetry was looked for, except any that an order of spins or orbitals brings, so the crystal may be unstable against one.", "The values with spin–orbit coupling rest on a further run, with no atom moved. All the others leave it out.", "The hull is built from a list of measured and predicted phases of these elements, in the same method. Most of those were relaxed by a learned potential and then loosely by DFT, which in a few left the potential's cell as it was.", "In our tests the cohesive energies of 22 transition metals missed by 0.4 eV per atom on average, and a compound carries its elements' errors in proportion.", "The states at the Fermi level are averaged over about 0.1 eV.", "Our list of phases has no other structure of this formula, so none was compared.", "Actinium has no stable isotope, so this crystal is radioactive."], "structure": {"cell": {"a": 4.293, "c": 8.897}, "sites": [["Ba", "1a", 0, 0, 0], ["Ac", "1b", 0, 0, 0.5], ["Pd", "2d", "1/3", "2/3", 0.2595], ["P", "2d", "1/3", "2/3", 0.7355]], "relaxed_in": "r²SCAN", "before_relaxation": {"source": "a calculated one from the Alexandria database", "space_group": "P-3m1", "cell": {"a": 4.307, "c": 8.928}, "sites": [["Ba", "1a", 0, 0, 0], ["Ac", "1b", 0, 0, 0.5], ["Pd", "2d", "1/3", "2/3", 0.261], ["P", "2d", "1/3", "2/3", 0.7338]]}}, "values": {"formation_energy_eV_per_atom": -1.257, "energy_above_hull_meV_per_atom": 0, "cohesive_energy_eV_per_atom": 4.68, "band_gap_eV": 0.0, "states_at_fermi_level_per_eV_per_atom": 0.24, "unenhanced_sommerfeld_coefficient_mJ_per_K2_per_mol_of_atoms": 0.56, "density_g_per_cm3": 7.48, "volume_Å3_per_atom": 23.66, "magnetic_order": "none", "formation_energy_with_spin_orbit_eV_per_atom": -1.256, "band_gap_with_spin_orbit_eV": 0.0, "states_at_fermi_level_with_spin_orbit_per_eV_per_atom": 0.24, "dimensions_of_bonding": 3, "is_polar": false, "nearest_neighbours_Å": {"Pd–P": 2.48, "Ac–P": 3.25, "Ba–Pd": 3.39}, "neighbours": {"Ba": "6 Pd at 3.39 Å and 6 P at 3.42 Å [BaP₆ octahedron, angles 78 to 102°]", "Ac": "6 P at 3.25 Å and 6 Pd at 3.27 Å [AcP₆ octahedron, angles 83 to 97°]", "Pd": "3 P at 2.48 Å, 3 Ac at 3.27 Å and 3 Ba at 3.39 Å [PdP₃ trigonal plane]", "P": "3 Pd at 2.48 Å, 3 Ac at 3.25 Å and 3 Ba at 3.42 Å [PPd₃Ac₃Ba₃ tricapped trigonal prism]"}, "lowest_mixture_of_other_formulas": [{"formula": "AcPdP", "space_group": "P6_3/mmc", "share_of_atoms": 0.5, "formation_energy_eV_per_atom": -1.386, "structure_is_by_analogy": true}, {"formula": "BaPdP", "space_group": "P2_1/c", "share_of_atoms": 0.5, "formation_energy_eV_per_atom": -1.107, "structure_is_from": "the Materials Project"}], "energy_above_that_mixture_meV_per_atom": -11}, "notes_on_the_results": {"notes": ["Through its 6 P, Ba shares faces with 2 Ac, edges with 6 Ba and 6 Pd, and corners with 12 Ac and 6 Pd. Through its 6 P, Ac shares faces with 2 Ba, edges with 6 Ac and 6 Pd, and corners with 12 Ba and 6 Pd. Through its 3 P, Pd shares edges with 3 Ba and 3 Ac, and corners with 3 Ba, 3 Ac and 6 Pd (Pd–P–Pd 120°).", "The formation energy is relative to bcc Ba, fcc Ac, fcc Pd (ferromagnetic in r²SCAN, unlike the real metal; the moments lower that metal by about 10 meV per Pd atom) and black P (measured enthalpies usually start from red P or else from white P, which lies higher).", "No lower state came from starting with parallel spins."]}, "run_times": {"relaxation_and_ground_state": ["The learned potential PET-MAD, first guess at the structure, which DFT may not use (6 atoms): 15 s on 4 vCPUs (Intel Xeon).", "r²SCAN single point, 5 runs (6 atoms): from 12 s (243 k-points, light settings) to 32 s (243 k-points, spin-polarised, light settings) on 4 vCPUs (Intel Xeon), summing to 1.7 min.", "r²SCAN relaxation (6 atoms, 375 k-points, 6 steps): 80 s on 4 vCPUs (Intel Xeon).", "r²SCAN single point with band energies (6 atoms, 405 k-points, bands at 208 k-points): 46 s on 4 vCPUs (Intel Xeon).", "r²SCAN single point with density of states (6 atoms, 196 k-points, 1,568-point k-mesh for the density of states): 28 s on 4 vCPUs (Intel Xeon).", "r²SCAN+SOC single point with density of states (6 atoms, 196 k-points, 1,568-point k-mesh for the density of states): 61 s on 16 vCPUs (Intel Xeon).", "Together these used 34 vCPU-minutes."]}}